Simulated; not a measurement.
{"formula": "TiTaN2", "space_group": "P4/mmm", "property": "phonon-limited electrical resistivity", "method": {"name": "An attempt at harmonic phonons and their coupling to the electrons by linear response in r²SCAN, without spin–orbit coupling", "program": "dft", "known_error": "In our tests, several metals that have been made had an imaginary phonon in PBEsol, and of the 48 that didn't, three had one in r²SCAN."}, "structure": {"cell": {"a": 3.061, "c": 4.31}, "sites": [["Ti", "1a", 0, 0, 0], ["Ta", "1d", 0.5, 0.5, 0.5], ["N", "1b", 0, 0, 0.5], ["N", "1c", 0.5, 0.5, 0]], "relaxed_in": "r²SCAN", "starting_structure": "an ordered model of a disordered alloy, made by putting other elements into a structure from the Materials Project or the Crystallography Open Database and relaxing it with the learned potential PET-OMat"}, "values": {"resistivity_300K_microohm_cm": null}, "ground_state": {"method": "r²SCAN", "program": "dft", "energy_above_hull_meV_per_atom": 154, "magnetic_order": "none"}, "notes_on_the_results": {"notes": ["No value is given. In r²SCAN it has an imaginary harmonic phonon, of 6.5i meV at q = (0.5, 0.25, 0.25) in the reciprocal axes of the cell that is given. The crystal may distort, or be held by its atoms' own motion, or the functional may be wrong. In that phonon, Ta has 49% of the atoms' mean square displacement, N 39% and Ti 12%. That displacement is 93% in the plane of a and b. Of the mean square motion between Ta and its nearest neighbours (N), 11% is along the bonds and the rest across them. The run stops at the first phonon past about 2.5i meV, so any that it hadn't reached may be more strongly imaginary. Spin–orbit coupling is left out, which may matter with Ta."]}, "run_times": {"this_property": ["r²SCAN single point (4 atoms, 216 k-points): 6 s on 4 vCPUs (AMD EPYC).", "r²SCAN relaxation (4 atoms, 864 k-points, 4 steps): 7 s on 4 vCPUs (AMD EPYC).", "r²SCAN relaxation (4 atoms, 4,950 k-points, 4 steps): 8 s on 16 vCPUs (AMD EPYC).", "r²SCAN DFPT electron–phonon coupling with its ground state, Boltzmann resistivity and Eliashberg equations, stopped early after an imaginary phonon (4 atoms, 864 k-points, 32-point q-mesh): 12 min on 16 vCPUs (AMD EPYC).", "Together these used 3.3 vCPU-hours."]}}